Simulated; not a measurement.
{"formula": "Ag2BeSnSe4", "space_group": "I-42m", "property": "point defect", "of": {"defect": "N on Se's site"}, "method": {"name": "HSE06 supercell at one k-point, with the atoms held where r²SCAN+rVV10 left them after a search in PBEsol, and corrected for its size", "program": "VASP 6.6.1, with our DFT code for the band gap and the permittivities, and pydefect 0.10.1 for the correction"}, "notes": ["Charges from +1 to −1 were calculated, in a supercell of 48 atoms whose images lie 10.8 Å apart. There, at one mean-value k-point, away from Γ, VASP relaxed eight defect structures with PBEsol, and then, with r²SCAN+rVV10, the best at each charge that the defect held. A relaxation stops, often at its first step in the second functional, once it is predicted to gain under 4 meV more in the first or 8 meV in the second, and that gain is counted. One that runs out of steps may have up to 50 meV left. The size correction (after Kumagai and Oba) uses a static permittivity of 9.5 to 12.0 by axis, from our DFT code's perturbation theory with r²SCAN. That functional gives this crystal a direct gap of only 0.19 eV, so the permittivity is a rough one, from a coarse k-mesh that avoids the points of high symmetry.", "Only the nearest neighbours are listed, so longer bonds may be left out.", "The remaining notes are on the crystal's structure and ground state.", "The ground state's two gaps alone don't show whether spin–orbit coupling has inverted the bands.", "r²SCAN+rVV10 puts Cu's and Ag's filled d levels too high, so such a compound's gap is typically 0.6 to 1.1 eV too narrow, and can close."], "caution": "Some of these results are doubtful; see the notes after them.", "structure": {"cell": {"a": 5.52, "c": 12.643}, "sites": [["Ag", "4d", 0, 0.5, 0.25], ["Be", "2a", 0, 0, 0], ["Sn", "2b", 0, 0, 0.5], ["Se", "8i", 0.2254, 0.2254, 0.1116]], "relaxed_in": "r²SCAN+rVV10", "starting_structure": "a calculated one, made by putting other elements into a structure from the Materials Project or the Crystallography Open Database and relaxing it with the learned potential PET-OMat"}, "values": {"host_band_gap_eV": 0.72, "stable_charges": [0, -1], "transition_levels": [{"charges": "0/-1", "above_valence_band_eV": null, "below_conduction_band_eV": null}]}, "ground_state": {"method": "r²SCAN+rVV10", "program": "our DFT code", "energy_above_hull_meV_per_atom": 54, "magnetic_order": "none"}, "notes_on_the_results": {"notes": ["VASP then ran HSE06 on two of the defect's structures and on the perfect cell, with the atoms held. Those are the states that were stable in r²SCAN or might become so, and the hybrid hasn't tested any other charge. The valence-band top is the perfect cell's highest level, moved by r²SCAN's step from its k-point to the true top, and the gap of 0.7 eV is HSE06's by our DFT code. These values leave out spin–orbit coupling, which narrows the ground state's gap by 0.06 eV.", "A carrier is widely spread in the hybrid. In so small a cell its exchange with itself and the size correction then make its level too deep, so that isn't settled. In our tests such acceptors came out 0.15 to 0.35 eV deeper than measured.", "As the Fermi level rises through the gap, the defect's charge goes from 0 to −1. (0/−1) isn't settled, and came out 0.19 eV above the valence-band top and 0.54 eV below the conduction-band bottom. No positive state was found to be stable in the gap.", "Counting from the valence-band top, the study from r²SCAN+rVV10's energies, in the same gap, has (0/−1) shallow, about 0.05 eV from the valence-band top by a hydrogen-like model.", "At a charge of −1, it has 1 Be at 1.60 Å, 1 Sn at 2.02 Å and 2 Ag at 2.25 Å, where Se had 1 Be at 2.26 Å, 1 Sn at 2.57 Å and 2 Ag at 2.63 Å, and lies 0.3 Å off the site. At a charge of 0, with one unpaired electron, it has 1 Be at 1.62 Å, 1 Sn at 2.03 Å and 2 Ag at 2.23 Å, where Se had 1 Be at 2.26 Å, 1 Sn at 2.57 Å and 2 Ag at 2.63 Å, and lies 0.3 Å off the site.", "At a charge of 0 a carrier has a wide orbital, which in so small a cell gains up to 0.11 eV too much by exchange with itself, so it may be bound that much less."], "on_the_method": {"known_error": "Only two deep acceptors' levels were checked, which were 0.06 and 0.13 eV deeper than measured."}}, "run_times": {"this_property": ["Our DFT code, r²SCAN single point, 2 runs (8 atoms): 7 s (75 k-points) and 14 s (200 k-points) on 4 vCPUs (AMD EPYC).", "Our DFT code, r²SCAN single point with band energies, 3 runs (8 atoms, 147 k-points): from 9 s (bands at 3 k-points) to 18 s (bands at 70 k-points) on 4 vCPUs (AMD EPYC), summing to 37 s.", "Our DFT code, HSE06 single point with band energies, 2 runs (8 atoms, 75 k-points): 51 s (bands at 1 k-point) and 80 s (bands at 3 k-points) on 16 vCPUs (AMD EPYC).", "Our DFT code, HSE06 single point (8 atoms, 75 k-points): 19 s on 16 vCPUs (AMD EPYC).", "Our DFT code, r²SCAN single point with band energies (8 atoms, 147 k-points, bands at 4 k-points): 10 s on 4 vCPUs (Intel Xeon 6975P-C).", "Our DFT code, r²SCAN DFPT permittivity and Born charges with their ground state (8 atoms, 75 k-points): 32 min on 4 vCPUs (Intel Xeon Platinum 8124M).", "Our DFT code, r²SCAN DFPT Γ-point phonons with their ground state (8 atoms, 75 k-points): 54 min on 4 vCPUs (Intel Xeon 6975P-C).", "pydefect, finite-size charge corrections, 8 runs: 2 to 3 s each on 4 vCPUs (AMD EPYC), summing to 17 s.", "Its runs, timed or not, include those on the perfect crystal, and the semilocal search for the defect's structures."]}}